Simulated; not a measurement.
{"formula": "Ga2SeS2", "space_group": "Cc", "property": "band gap", "method": {"name": "HSE06, without phonons or spin–orbit coupling, but for the values that name the coupling", "program": "dft", "known_error": "In our tests on 150 semiconductors to which it gave 1 to 4 eV, HSE06 missed the measured gap by 0.3 eV on average, and was up to about 1 eV too narrow in ionic ones."}, "structure": {"cell": {"a": 11.375, "b": 6.634, "c": 7.21, "beta": 121.1}, "sites": [["Ga", "4a", 0, 0.0601, 0], ["Ga", "4a", 0.1631, 0.3959, 0.4982], ["Se", "4a", 0.0225, 0.4151, 0.106], ["S", "4a", 0.2011, 0.0909, 0.6407], ["S", "4a", 0.3643, 0.4217, 0.123]], "relaxed_in": "r²SCAN", "starting_structure": "a calculated one from the Open Quantum Materials Database"}, "values": {"band_gap_eV": 2.81, "gap_type": "direct", "valence_top_at": "Γ", "conduction_bottom_at": "Γ", "least_direct_gap_eV": 2.81, "band_gap_with_spin_orbit_eV": 2.8}, "ground_state": {"method": "r²SCAN", "program": "dft", "energy_above_hull_meV_per_atom": 2, "band_gap_eV": 2.22, "magnetic_order": "none"}, "notes_on_the_results": {"notes": ["The gap with spin–orbit coupling is HSE06's, less the 0.01 eV that the coupling takes from the gap in r²SCAN on this structure."]}, "run_times": {"this_property": ["HSE06 single point with band energies (10 atoms, 48 k-points, bands at 4 k-points): 31 s on 16 vCPUs (AMD EPYC).", "r²SCAN+SOC single point with band energies (10 atoms, 48 k-points, with a search for the band edges over many further k-points): 42 s on 16 vCPUs (AMD EPYC).", "Together these used 19 vCPU-minutes.", "Of these, the runs added for a study of the band edges with spin–orbit coupling (methods run: r²SCAN+SOC) used 11 vCPU-minutes.", "A calculation may also rest on runs that weren't added for it."]}}